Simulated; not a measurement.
{"formula": "K2TeOF4", "space_group": "Cmcm", "property": "spin–orbit splittings at the band edges", "method": {"name": "r²SCAN with spin–orbit coupling", "program": "dft", "known_error": "In our tests on 11 semiconductors with no atom heavier than tellurium, r²SCAN's split-off energies were typically 5% under the measured ones (in Carrier and Wei, arXiv:cond-mat/0403409), while its gaps are usually too narrow, and its spin splittings have had only one test against measurement (Sakano et al., arXiv:1205.3005)."}, "notes": ["The bands, and so the gap, were made self-consistent with spin–orbit coupling, with no atom moved.", "The crystal has an inversion, which with time reversal keeps every level twofold, so no band's spins are split.", "Coordinates of k are in the reciprocal axes of the conventional cell.", "The remaining notes are on the crystal's structure and ground state.", "The gap of a halide in r²SCAN is typically 25 to 35% too narrow, by our tests."], "structure": {"cell": {"a": 6.257, "b": 13.48, "c": 6.638}, "sites": [["K", "4c", 0, 0.0616, 0.25], ["K", "4c", 0, 0.7463, 0.25], ["Te", "4c", 0, 0.3943, 0.25], ["O", "4c", 0, 0.2612, 0.25], ["F", "16h", 0.2401, 0.3892, 0.0346]], "relaxed_in": "r²SCAN", "starting_structure": "a calculated one from the Materials Project"}, "values": {"r²SCAN_gap_without_the_coupling_eV": 5.47, "r²SCAN_gap_with_the_coupling_eV": 5.41, "valence_top_at": "near k = (0.5, 0, 0)", "conduction_bottom_at": "near k = (0, 1, 0.17)", "valence_spin_splitting_meV": 0, "valence_spin_splitting_coefficient_α_eV_Å": 0, "conduction_spin_splitting_meV": 0, "conduction_spin_splitting_coefficient_α_eV_Å": 0}, "ground_state": {"method": "r²SCAN", "program": "dft", "energy_above_hull_meV_per_atom": 9, "magnetic_order": "none"}, "notes_on_the_results": {"notes": ["Without the coupling, neither edge is a threefold level that lies clear of the other bands, so no split-off energy is given."]}, "run_times": {"this_property": ["r²SCAN+SOC single point with band energies (16 atoms, 36 k-points, with a search for the band edges over many further k-points): 13 s on 16 vCPUs (AMD EPYC)."]}}